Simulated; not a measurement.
{"formula": "C10H12N2O6S2", "space_group": "P2_1/c", "property": "effective masses", "method": {"name": "r²SCAN+rVV10 without spin–orbit coupling or phonons, as the bare bands' conductivity masses, averaged over each edge's carriers at 300 K", "program": "The DFT code and BoltzTraP2 26.3.1", "known_error": "We have no test on crystals of molecules, whose masses depend strongly on the functional, and whose real carriers often hop as small polarons."}, "notes": ["A carrier's mass is the harmonic mean over directions.", "The distance to the next band is the least at one k-point, among the states within 0.1 eV of the edge.", "Values are capped at 50 mₑ. A heavier mass is only rough, and the interpolation's noise can make it far too light.", "Coordinates of k are in the reciprocal axes of the conventional cell.", "The remaining notes are on the crystal's structure and ground state.", "In a crystal of molecules, the gap in r²SCAN+rVV10 was typically 35 to 45% narrower than by G₀W₀ in our tests."], "values": {"electron_mass_mₑ": 1.9, "electron_masses_by_direction_mₑ": {"along c": 0.74, "along b": 4.2, "normal to the bc plane": "over 50"}, "electron_density_of_states_mass_mₑ": 3.4, "effective_density_of_conduction_states_at_300_K_per_cm3": 1.5e+20, "conduction_bottom_at": "Γ", "distance_to_the_next_conduction_band_eV": 0.08, "hole_mass_mₑ": 2.0, "hole_masses_by_direction_mₑ": {"along c": 0.86, "along b": 2.7, "normal to the bc plane": "over 50"}, "hole_density_of_states_mass_mₑ": 3.0, "effective_density_of_valence_states_at_300_K_per_cm3": 1.3e+20, "valence_top_at": "zone-boundary point k = (0.5, 0, 0)", "distance_to_the_next_valence_band_eV": 0.22}, "structure": {"cell": {"a": 10.798, "b": 7.499, "c": 7.164, "beta": 93.81}, "sites": [["C", "4e", -0.008, 0.1178, 0.3282], ["C", "4e", 0.0632, 0.0151, 0.0343], ["C", "4e", 0.0874, 0.0825, 0.2173], ["C", "4e", 0.1318, 0.5875, 0.2357], ["C", "4e", 0.1588, 0.5227, 0.4127], ["H", "4e", 0.0118, 0.1675, 0.4683], ["H", "4e", 0.1819, 0.1086, 0.2702], ["H", "4e", 0.2059, 0.6171, 0.1463], ["H", "4e", 0.4217, 0.6216, 0.0909], ["H", "4e", 0.4219, 0.5872, 0.8525], ["H", "4e", 0.4515, 0.1804, 0.5263], ["O", "4e", 0.3292, 0.1991, 0.0399], ["O", "4e", 0.3404, 0.6093, 0.6488], ["O", "4e", 0.3907, 0.5394, 0.332], ["N", "4e", 0.4748, 0.5876, 0.9815], ["S", "4e", 0.3173, 0.0103, 0.9871]], "relaxed_in": "r²SCAN+rVV10", "starting_structure": "a measured one from the Crystallography Open Database"}, "ground_state": {"method": "r²SCAN+rVV10", "program": "dft", "energy_above_hull_meV_per_atom": 211, "magnetic_order": "none"}, "notes_on_the_results": {"notes": ["The conduction band comes within 0.02 eV of its bottom at the zone-boundary point k = (0.5, 0, 0) too.", "Electrons, whose edge lies at Γ: 0.74 mₑ along c, 4.21 along b and 2700 normal to the bc plane, with a harmonic mean of 1.88. Their band comes within 0.02 eV of that edge at the zone-boundary point k = (0.5, 0, 0), where the gap counts as direct. Their density-of-states mass, with all bands and valleys, is 3.35 mₑ. At the edge's own wavevector, the next band lies 0.23 eV higher. Among the states within 0.1 eV of the edge, that vertical distance falls to about 0.08 eV.", "Holes, whose edge lies at the zone-boundary point k = (0.5, 0, 0): 0.86 mₑ along c, 2.68 along b and 1300 normal to the bc plane, with a harmonic mean of 1.96. Their density-of-states mass, with all bands and valleys, is 3.05 mₑ. At the edge's own wavevector, the next band lies 0.39 eV lower. Among the states within 0.1 eV of the edge, that vertical distance falls to about 0.22 eV."]}, "run_times": {"this_property": ["r²SCAN+rVV10 single point with band energies, 5 runs (64 atoms, 24 k-points): from 28 s (bands at 32 k-points) to 64 s (bands at 320 k-points) on 16 vCPUs, summing to 3.5 min.", "BoltzTraP2, band interpolation and Boltzmann transport (64 atoms, 5 bands, 426 irreducible k-points): 4 s on 4 vCPUs (AMD EPYC).", "Together these used 56 vCPU-minutes."]}}